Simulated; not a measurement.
{"formula": "ZnNiPt2O6", "space_group": "Cmmm", "property": "effective masses", "method": {"name": "r²SCAN+U without spin–orbit coupling or phonons, as the bare bands' conductivity masses, averaged over each edge's carriers at 300 K", "program": "The DFT code and BoltzTraP2 26.3.1", "known_error": "We have no test on the edges of a gap that may lie between d levels, whose masses depend strongly on the functional and the U."}, "notes": ["A carrier's mass is the harmonic mean over directions.", "The distance to the next band is the least at one k-point, among the states within 0.1 eV of the edge.", "Coordinates of k are in the reciprocal axes of the conventional cell.", "The remaining notes are on the crystal's structure and ground state.", "In a compound of low-spin Fe, Co or Ni without moments, the gap in r²SCAN+U can be too wide as well as too narrow."], "caution": "Some of these results are doubtful; see the notes after them.", "structure": {"cell": {"a": 6.932, "b": 9.758, "c": 3.136}, "sites": [["Zn", "2a", 0, 0, 0], ["Ni", "2b", 0.5, 0, 0], ["Pt", "4f", 0.25, 0.25, 0.5], ["O", "4j", 0, 0.1448, 0.5], ["O", "8p", 0.1971, 0.3739, 0]], "relaxed_in": "r²SCAN+U (U = 2.4 eV on Ni)", "starting_structure": "a calculated one, made by putting other elements into a structure from the Materials Project or the Crystallography Open Database and relaxing it with the learned potential PET-OMat"}, "values": {"electron_mass_mₑ": 2.7, "electron_masses_by_direction_mₑ": {"along c": 2.1, "along b": 2.1, "along a": 7.0}, "electron_density_of_states_mass_mₑ": 7.5, "effective_density_of_conduction_states_at_300_K_per_cm3": 5.1e+20, "conduction_bottom_at": "near k = (0, 0.67, 0.5)", "distance_to_the_next_conduction_band_eV": 0.04, "hole_mass_mₑ": 1.2, "hole_masses_by_direction_mₑ": {"along a": 1.1, "along c": 1.1, "along b": 1.3}, "hole_density_of_states_mass_mₑ": 1.2, "effective_density_of_valence_states_at_300_K_per_cm3": 3.2e+19, "valence_top_at": "Γ", "distance_to_the_next_valence_band_eV": 0.99}, "ground_state": {"method": "r²SCAN+U", "program": "dft", "energy_above_hull_meV_per_atom": 51, "magnetic_order": "none"}, "notes_on_the_results": {"notes": ["HSE06 puts the conduction bottom near k = (0, 1, 0.3), so the electrons' masses may differ from these.", "The gap of these bands, 1.19 eV, is well under HSE06's with spin–orbit coupling, 2.56, but HSE06 can overstate the gaps of such compounds, so either may be the nearer."]}, "run_times": {"this_property": ["r²SCAN+U single point with band energies, 3 runs (10 atoms, 384 k-points): from 13 s (bands at 90 k-points) to 16 s (bands at 42 k-points) on 4 vCPUs (AMD EPYC), summing to 42 s.", "r²SCAN+U single point with band energies, 4 runs (10 atoms, 384 k-points): from 10 s (bands at 258 k-points) to 12 s (bands at 320 k-points) on 16 vCPUs (AMD EPYC), summing to 43 s.", "BoltzTraP2, band interpolation and Boltzmann transport (10 atoms, 3 bands, 637 irreducible k-points): 34 s on 4 vCPUs (AMD EPYC).", "Together these used 17 vCPU-minutes."]}}